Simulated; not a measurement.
{"material": "amorphous SiO₂/largely crystalline HfO₂ with an oxide layer of 75% Ge and 25% Po", "family": "dipole layers between amorphous silica and largely crystalline hafnia", "design": {"dopant": "Po", "codopant": "Ge", "share": 75}, "added_cations_1e14_per_cm2": {"Ge": 5.44, "Po": 1.81}, "method": "Learned potentials made this structure. NEP89 quenched the two films, and PET-MAD relaxed them, and then, with every mass set to 25 u, melted the middle of the stack at 5000 K, held it at 3200 K for 4.5 ps, cooled it to 1400 K in 9 ps and then to 100 K, and relaxed it. r²SCAN at 500 eV (PAW, Γ point, dipole correction) then relaxed it for up to 12 steps, towards 0.12 eV/Å. Atoms tagged 0 stayed where the potentials put them, and those tagged 2 moved as one body. The undoped stacks' and crystalline oxides' values were calculated beforehand in the DFT code, with the same PAW files. A threshold shift is the vacuum step of a blank, which is the same stack with a layer of HfO₂, less this stack's.", "check_against_measurements": "This method missed its check: for six elements, differences between mean shifts were 0.32 V off, where 0.25 was allowed and predicting no change gives 0.44. That supports a large change's direction, and not its size. The other quantities are unchecked. No measured shift was compared for Ge. No measured shift was compared for Po.", "limits": "There is no silicon channel, gate metal or fixed charge, and the layer was put at the interface by hand. The potentials have no explicit long-range electrostatics. PET-MAD's energies favour large dipoles more than r²SCAN's do, so it probably exaggerates differences between layers. The slab's free faces can set its gap. The melt's height is fixed by an assumed volume for each oxide, which the added thickness mostly repeats.", "note": "This is one small glass. Its step scatters from glass to glass by 0.6 to 1.2 V, depending on the layer, so only the mean of many is a prediction. A state's shares are as the DFT code divides it among the atoms, and another division would give other shares.", "zero_of_the_shifts": "The blank only adds HfO₂ to HfO₂, which should shift nothing, yet its vacuum step lies 0.26 ± 0.05 V from that of the stack with no layer, for an unknown cause. So the zero of these shifts is unsure by about that much, and those from the blank were mostly more negative than the measured ones.", "threshold_shift_of_all_cells_V": {"mean": -0.609, "standard_error": 0.074, "cells": 126, "mean_from_the_stack_with_no_layer": -0.348}, "r2SCAN": {"vacuum_step_hafnia_less_silica_eV": -0.895, "slab_gap_eV": 3.212, "highest_filled_state_shares": {"O": 0.95, "Si": 0.0, "Hf": 0.05, "Ge": 0.0, "Po": 0.0}, "lowest_empty_state_shares": {"O": 0.5, "Si": 0.0, "Hf": 0.06, "Ge": 0.1, "Po": 0.34}, "threshold_shift_V": -0.371, "largest_force_left_eV_per_angstrom": 0.119, "dopants": {"Ge": {"effective_coordination_number": 4.13, "oxygen_bond_angstrom": 1.78, "share_of_its_oxygens_on_Si": 0.2, "share_of_its_oxygens_on_Hf": 0.55}, "Po": {"effective_coordination_number": 4.51, "oxygen_bond_angstrom": 2.162, "share_of_its_oxygens_on_Si": 0.0, "share_of_its_oxygens_on_Hf": 0.75}}, "Si_O_Si_bridges": 44, "oxygens_on_one_Si": 8, "O_O_bonds": 0}, "structure_from_the_learned_potentials": {"cell_angstrom": [10.5, 10.5, 29.0], "elements": "O O Si O O O O O O Si Si O Si Si Si O O O Si O O O Si O O O Si Si O O Si O O O Si O Si O O Si O O O O O Si O Si O Si Si O O Si Si Si O O O O O Si O O O O Si Si O O O O Hf O O Hf Hf O O Hf O O O Hf O O O O O O O O O Hf O O O Hf Hf O O Hf O Hf O O Hf O Hf O Hf O O O Hf O Hf Hf O O O O O Hf Hf O Hf Hf Hf Hf O O O O O O Hf O O O O Hf O O O O O O O O Ge O Po O Ge Po Ge Ge Ge O Ge O O O O O O O", "tags": "011110111000001011111011111000010110111000100010011000110110111011010101211221211111222112112222112221111222212121111222221121121111112211222222111111111111111111111111", "positions_angstrom": [[4.499, 5.243, 7.953], [2.053, 2.792, 9.657], [6.461, 5.754, 13.534], [7.764, 9.719, 18.203], [3.989, 8.476, 12.149], [5.368, 9.921, 7.782], [6.225, 7.004, 12.528], [1.691, 8.233, 13.168], [9.093, 5.094, 10.713], [0.792, 3.009, 8.603], [7.914, 2.068, 6.329], [8.447, 5.785, 8.462], [2.76, 0.124, 5.588], [0.438, 2.083, 5.818], [7.905, 5.854, 9.956], [2.792, 8.955, 5.175], [3.147, 6.106, 12.801], [0.363, 9.496, 11.431], [10.406, 5.292, 11.616], [7.87, 7.36, 10.526], [2.087, 7.652, 10.572], [0.823, 3.657, 5.434], [3.629, 8.2, 10.567], [5.97, 1.051, 9.799], [6.514, 9.383, 11.25], [8.372, 0.649, 10.6], [2.526, 3.882, 10.776], [3.788, 9.513, 7.976], [1.086, 4.467, 7.884], [6.609, 2.054, 5.324], [2.963, 7.455, 6.006], [4.614, 7.095, 9.918], [4.731, 3.863, 5.698], [7.807, 4.99, 13.17], [4.873, 5.551, 9.508], [4.02, 1.155, 5.17], [3.653, 4.646, 13.291], [10.329, 7.059, 14.731], [6.392, 1.142, 12.488], [8.201, 5.135, 7.005], [9.337, 1.757, 5.576], [6.716, 5.608, 6.436], [1.248, 4.872, 10.852], [8.079, 3.522, 7.033], [2.84, 0.066, 7.208], [6.01, 0.874, 8.198], [6.411, 5.203, 9.929], [5.057, 2.26, 5.856], [9.622, 5.495, 6.235], [9.33, 1.938, 10.832], [8.727, 3.682, 13.05], [3.342, 8.028, 7.483], [1.396, 0.926, 5.128], [5.08, 5.308, 6.423], [3.191, 7.645, 13.329], [7.23, 8.066, 11.827], [7.493, 1.018, 7.519], [2.154, 0.657, 13.348], [5.28, 4.677, 13.261], [1.676, 6.366, 6.023], [3.874, 4.601, 10.301], [6.804, 0.473, 11.077], [9.956, 2.662, 9.506], [4.261, 6.503, 5.625], [3.608, 9.504, 9.602], [10.224, 4.335, 12.924], [0.707, 5.04, 6.372], [1.006, 8.039, 11.698], [0.707, 1.94, 7.4], [2.966, 3.506, 12.326], [5.08, 1.998, 7.469], [8.359, 2.929, 11.659], [8.94, 4.762, 22.333], [5.532, 10.29, 20.257], [6.673, 6.408, 14.996], [3.688, 2.176, 23.438], [7.188, 2.176, 23.44], [7.116, 4.538, 18.281], [5.437, 6.125, 23.813], [3.737, 0.843, 19.696], [8.88, 2.162, 20.038], [1.318, 5.57, 16.353], [8.938, 7.518, 19.966], [6.787, 1.524, 14.398], [0.184, 8.899, 22.057], [8.941, 3.32, 23.862], [3.688, 8.898, 22.054], [5.332, 5.103, 16.718], [5.348, 5.617, 20.093], [3.692, 6.176, 21.855], [7.386, 2.064, 17.897], [10.162, 7.3, 17.862], [7.182, 8.897, 22.055], [8.932, 10.011, 22.34], [7.186, 6.178, 21.855], [8.933, 0.876, 23.812], [8.767, 5.248, 16.442], [0.257, 6.203, 19.724], [5.436, 10.014, 22.343], [7.192, 3.648, 22.047], [1.937, 3.318, 23.856], [0.309, 0.937, 19.772], [4.547, 0.165, 15.169], [3.36, 5.874, 16.31], [8.837, 4.93, 20.162], [0.188, 6.179, 21.853], [5.44, 4.764, 22.331], [5.437, 0.88, 23.819], [0.185, 7.421, 23.443], [9.048, 10.153, 20.195], [3.686, 7.422, 23.443], [7.124, 7.072, 17.902], [8.932, 8.566, 23.867], [1.916, 4.975, 20.282], [8.866, 3.474, 18.581], [0.144, 4.542, 18.432], [7.228, 6.132, 19.686], [0.186, 2.175, 23.437], [1.936, 6.122, 23.809], [3.69, 3.646, 22.045], [1.936, 0.876, 23.81], [0.184, 0.928, 21.854], [3.611, 7.379, 17.648], [7.142, 0.922, 19.634], [7.183, 7.422, 23.444], [10.375, 2.049, 17.95], [1.745, 3.38, 17.771], [1.936, 10.01, 22.338], [3.862, 9.181, 16.54], [3.369, 6.245, 19.604], [3.859, 10.238, 18.138], [3.589, 2.506, 17.082], [2.029, 2.159, 19.331], [1.924, 10.337, 20.286], [3.694, 0.928, 21.856], [1.936, 8.565, 23.866], [5.555, 3.139, 17.494], [3.25, 4.443, 14.825], [7.184, 0.928, 21.856], [0.188, 3.648, 22.043], [5.433, 8.569, 23.872], [1.94, 4.762, 22.331], [8.936, 6.124, 23.811], [5.439, 3.322, 23.858], [3.159, 4.842, 18.098], [10.426, 6.879, 11.887], [8.299, 8.492, 12.974], [0.029, 1.591, 11.874], [8.432, 2.638, 14.241], [0.066, 9.962, 18.211], [9.359, 8.452, 14.329], [5.322, 2.163, 19.337], [3.171, 1.676, 14.993], [1.195, 2.466, 15.896], [9.266, 8.84, 18.837], [0.124, 0.696, 16.3], [10.222, 6.319, 16.352], [0.654, 0.19, 12.691], [7.005, 5.84, 16.652], [3.545, 7.609, 14.923], [7.276, 9.355, 16.53], [8.619, 8.403, 15.932], [10.195, 10.03, 14.113], [5.766, 2.661, 15.571], [2.074, 0.029, 16.057], [5.742, 8.706, 16.389], [1.78, 7.422, 19.712], [7.644, 0.242, 15.557]]}, "structure_after_r2SCAN": {"cell_angstrom": [10.5, 10.5, 29.0], "elements": "O O Si O O O O O O Si Si O Si Si Si O O O Si O O O Si O O O Si Si O O Si O O O Si O Si O O Si O O O O O Si O Si O Si Si O O Si Si Si O O O O O Si O O O O Si Si O O O O Hf O O Hf Hf O O Hf O O O Hf O O O O O O O O O Hf O O O Hf Hf O O Hf O Hf O O Hf O Hf O Hf O O O Hf O Hf Hf O O O O O Hf Hf O Hf Hf Hf Hf O O O O O O Hf O O O O Hf O O O O O O O O Ge O Po O Ge Po Ge Ge Ge O Ge O O O O O O O", "tags": "011110111000001011111011111000010110111000100010011000110110111011010101211221211111222112112222112221111222212121111222221121121111112211222222111111111111111111111111", "positions_angstrom": [[4.499, 5.243, 7.953], [2.026, 2.799, 9.678], [6.339, 5.838, 13.491], [7.422, 9.908, 18.116], [3.891, 8.549, 12.126], [5.368, 9.921, 7.782], [6.136, 7.044, 12.433], [1.549, 8.33, 13.089], [8.998, 5.128, 10.741], [0.792, 3.009, 8.603], [7.914, 2.068, 6.329], [8.447, 5.785, 8.462], [2.76, 0.124, 5.588], [0.438, 2.083, 5.818], [7.847, 5.883, 9.931], [2.792, 8.955, 5.175], [3.014, 6.206, 12.752], [0.265, 9.565, 11.337], [10.323, 5.336, 11.616], [7.795, 7.407, 10.452], [2.015, 7.706, 10.516], [0.823, 3.657, 5.434], [3.565, 8.234, 10.545], [5.94, 1.112, 9.786], [6.429, 9.439, 11.191], [8.323, 0.695, 10.624], [2.459, 3.918, 10.779], [3.788, 9.513, 7.976], [1.086, 4.467, 7.884], [6.609, 2.054, 5.324], [2.963, 7.455, 6.006], [4.556, 7.124, 9.915], [4.731, 3.863, 5.698], [7.663, 5.02, 13.166], [4.82, 5.578, 9.507], [4.02, 1.155, 5.17], [3.503, 4.76, 13.287], [10.158, 7.202, 14.741], [6.305, 1.197, 12.47], [8.201, 5.135, 7.005], [9.337, 1.757, 5.576], [6.716, 5.608, 6.436], [1.159, 4.882, 10.856], [8.079, 3.522, 7.033], [2.84, 0.066, 7.208], [6.01, 0.874, 8.198], [6.357, 5.229, 9.917], [5.057, 2.26, 5.856], [9.622, 5.495, 6.235], [9.277, 1.995, 10.821], [8.628, 3.744, 13.056], [3.342, 8.028, 7.483], [1.396, 0.926, 5.128], [5.08, 5.308, 6.423], [3.043, 7.744, 13.277], [7.138, 8.113, 11.744], [7.493, 1.018, 7.519], [2.05, 0.675, 13.317], [5.127, 4.781, 13.286], [1.676, 6.366, 6.023], [3.797, 4.653, 10.304], [6.748, 0.526, 11.07], [9.928, 2.7, 9.494], [4.261, 6.503, 5.625], [3.584, 9.54, 9.593], [10.116, 4.423, 12.954], [0.707, 5.04, 6.372], [0.899, 8.107, 11.604], [0.707, 1.94, 7.4], [2.882, 3.57, 12.337], [5.08, 1.998, 7.469], [8.304, 2.973, 11.665], [8.591, 5.039, 22.248], [5.19, 10.544, 20.172], [6.55, 6.554, 14.922], [3.339, 2.452, 23.353], [6.839, 2.453, 23.355], [6.772, 4.772, 18.189], [5.088, 6.401, 23.728], [3.382, 1.092, 19.603], [8.546, 2.415, 19.944], [1.057, 5.629, 16.349], [8.62, 7.777, 19.887], [6.575, 1.691, 14.374], [-0.165, 9.175, 21.972], [8.592, 3.596, 23.777], [3.339, 9.174, 21.968], [5.055, 5.309, 16.576], [5.03, 5.88, 20.011], [3.343, 6.453, 21.769], [7.024, 2.287, 17.824], [9.895, 7.473, 17.789], [6.834, 9.173, 21.97], [8.584, 10.287, 22.255], [6.837, 6.454, 21.769], [8.585, 1.153, 23.727], [8.524, 5.369, 16.438], [-0.06, 6.439, 19.651], [5.087, 10.291, 22.258], [6.844, 3.924, 21.961], [1.588, 3.594, 23.771], [-0.027, 1.202, 19.674], [4.271, 0.344, 15.143], [3.118, 6.056, 16.258], [8.48, 5.183, 20.064], [-0.16, 6.455, 21.768], [5.092, 5.041, 22.246], [5.088, 1.156, 23.734], [-0.164, 7.698, 23.358], [8.696, 10.416, 20.11], [3.338, 7.699, 23.358], [6.866, 7.29, 17.784], [8.583, 8.842, 23.782], [1.594, 5.214, 20.189], [8.537, 3.713, 18.485], [-0.166, 4.733, 18.407], [6.907, 6.397, 19.61], [-0.162, 2.451, 23.351], [1.587, 6.399, 23.724], [3.342, 3.923, 21.959], [1.588, 1.152, 23.724], [-0.165, 1.204, 21.768], [3.274, 7.572, 17.578], [6.788, 1.17, 19.562], [6.834, 7.698, 23.359], [10.024, 2.272, 17.816], [1.416, 3.624, 17.63], [1.587, 10.286, 22.252], [3.56, 9.381, 16.485], [3.046, 6.461, 19.534], [3.605, 10.457, 18.057], [3.267, 2.659, 16.99], [1.678, 2.396, 19.21], [1.575, 10.596, 20.186], [3.345, 1.204, 21.77], [1.587, 8.842, 23.78], [5.205, 3.35, 17.416], [3.007, 4.586, 14.792], [6.835, 1.204, 21.771], [-0.16, 3.924, 21.957], [5.084, 8.845, 23.786], [1.591, 5.038, 22.246], [8.588, 6.401, 23.726], [5.09, 3.598, 23.772], [2.935, 4.992, 18.031], [10.346, 6.93, 11.823], [8.21, 8.544, 12.88], [-0.023, 1.668, 11.864], [8.306, 2.709, 14.26], [-0.281, 10.203, 18.12], [9.178, 8.574, 14.295], [4.963, 2.421, 19.27], [2.9, 1.823, 14.954], [0.89, 2.636, 15.776], [8.934, 9.11, 18.784], [-0.201, 0.919, 16.186], [9.978, 6.438, 16.343], [0.558, 0.224, 12.633], [6.754, 5.999, 16.598], [3.33, 7.733, 14.876], [6.978, 9.45, 16.454], [8.373, 8.57, 15.855], [10.02, 10.137, 14.036], [5.484, 2.819, 15.501], [1.742, 0.203, 16.031], [5.427, 8.84, 16.273], [1.46, 7.651, 19.624], [7.364, 0.37, 15.516]]}, "run_times": ["melt and quench of 2 cells with the learned potential PET-MAD, 64 runs (168 atoms): 3,401 to 5,595 s each on 4 vCPUs (AMD EPYC, Intel Xeon).", "r²SCAN relaxation, 128 runs (168 atoms): 415 to 2,333 s each on 16 vCPUs (AMD EPYC, Intel Xeon).", "HSE06 single point, 4 runs (168 atoms): 967 to 1,011 s each on 16 vCPUs (AMD EPYC)."]}